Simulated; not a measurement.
{"formula": "TaVPt2", "space_group": "P4/mmm", "property": "Bader charges", "method": {"name": "r²SCAN, with Bader's analysis of the density", "program": "our DFT code", "known_error": "In our tests on over 100 crystals, our DFT code's and VASP's mean charges of an element differed by 0.01 e in the median, and by about 0.3 e at most, in perchlorates, where our DFT code's match a calculation with all the electrons."}, "notes": ["A Bader charge is not an oxidation state: in a salt it's usually smaller, and in an alloy it also counts how the atoms share the space.", "Our own script averages the atoms' charges, and gives any maximum of the density on a bond between two like atoms of a non-metal or metalloid to those atoms.", "Electrons between the atoms, as in an electride, count as an atom's unless the density has a maximum there.", "The values leave out spin–orbit coupling."], "caution": "The crystal's structure or ground state is in some doubt; see the notes after the results.", "structure": {"cell": {"a": 3.886, "c": 4.018}, "sites": [["Ta", "1a", 0, 0, 0], ["V", "1c", 0.5, 0.5, 0], ["Pt", "2e", 0, 0.5, 0.5]], "relaxed_in": "r²SCAN", "starting_structure": "a calculated one from the Alexandria database"}, "values": {"mean_charges_e": {"Ta": 1.29, "V": 1.01, "Pt": -1.15}, "mean_basin_volumes_Å3": {"Ta": 13.2, "V": 10.1, "Pt": 18.7}}, "ground_state": {"method": "r²SCAN", "program": "our DFT code", "energy_above_hull_meV_per_atom": 19, "magnetic_order": "antiferromagnetic"}, "notes_on_the_results": {"notes": ["The remaining notes are on the crystal's structure and ground state.", "Only some starts reach its moments, and DFT often gives such a metal moments that the real one lacks, so this one's may not be real."]}, "run_times": {"this_property": ["Our DFT code, r²SCAN single point with Bader charges (8 atoms, 12×12×12 k-mesh, spin-polarised): 46 s on 16 vCPUs (AMD EPYC)."]}}